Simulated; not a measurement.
{"formula": "TaNiP8", "space_group": "P-31c", "property": "relaxed structure and formation energy", "method": {"name": "r²SCAN", "program": "dft", "known_error": "On compounds other than oxides and halides in our tests, it missed measured formation enthalpies by 0.06 eV per atom and volumes by 1.6% on average. Its competing phases and elements may have used any of our builds. Put on one zero, their energies agreed within 0.13 meV per atom in nine of ten, but about one magnetic run in fifty ended in another state."}, "notes": ["A learned potential took the relaxation's first steps, and DFT finished it. No distortion of lower symmetry was looked for, except any that an order of spins or orbitals brings, so the crystal may be unstable against one.", "The hull is built from a list of measured and predicted phases of these elements, in the same method. Most of those were relaxed by a learned potential and then loosely by DFT, which in a few left the potential's cell as it was.", "In our tests the cohesive energies of 22 transition metals missed by 0.4 eV per atom on average, and a compound carries its elements' errors in proportion.", "The states at the Fermi level are averaged over about 0.1 eV.", "A label such as P1 counts that element's sites, in the structure's order.", "The formation energy is relative to bcc Ta, ferromagnetic fcc Ni and black P (measured enthalpies usually start from red P or else from white P, which lies higher).", "Our list of phases has no other structure of this formula, so none was compared.", "This is the lowest state found from six collinear starts."], "values": {"formation_energy_eV_per_atom": -0.33, "energy_above_hull_meV_per_atom": 36, "cohesive_energy_eV_per_atom": 4.3, "band_gap_eV": 0.0, "states_at_fermi_level_per_eV_per_atom": 0.38, "unenhanced_sommerfeld_coefficient_mJ_per_K2_per_mol_of_atoms": 0.89, "density_g_per_cm3": 5.32, "volume_Å3_per_atom": 15.21, "magnetic_order": "none", "formation_energy_with_spin_orbit_eV_per_atom": -0.328, "band_gap_with_spin_orbit_eV": 0.0, "states_at_fermi_level_with_spin_orbit_per_eV_per_atom": 0.38, "dimensions_of_bonding": 3, "is_polar": false, "nearest_neighbours_Å": {"P–P": 2.23, "Ni–P": 2.31, "Ta–P": 2.57}, "neighbours": {"Ta": "8 P (2 at 2.57 and 6 at 2.59 Å) [TaP₈ cube]", "Ni": "6 P at 2.31 Å [NiP₆ octahedron]", "P1": "3 P at 2.25 Å and 1 Ta at 2.57 Å", "P2": "2 P at 2.23 and 2.25 Å, 1 Ni at 2.31 Å and 1 Ta at 2.59 Å"}, "lowest_mixture_of_other_formulas": [{"formula": "NiP3", "space_group": "Im-3", "share_of_atoms": 0.4, "formation_energy_eV_per_atom": -0.333, "structure_is_from": "the Materials Project"}, {"formula": "TaP2", "space_group": "C2/m", "share_of_atoms": 0.3, "formation_energy_eV_per_atom": -0.754, "structure_is_by_analogy": true}, {"formula": "P", "space_group": "P2/c", "share_of_atoms": 0.3, "formation_energy_eV_per_atom": -0.02, "lies_below_the_elements_reference": true}], "energy_above_that_mixture_meV_per_atom": 36}, "structure": {"cell": {"a": 6.292, "c": 8.872}, "sites": [["Ta", "2c", "1/3", "2/3", 0.25], ["Ni", "2b", 0, 0, 0], ["P", "4f", "1/3", "2/3", 0.5396], ["P", "12i", 0.0483, 0.3198, 0.6521]], "relaxed_in": "r²SCAN", "before_relaxation": {"source": "a guess, made by putting other elements into another crystal's structure, and relaxing or resizing it with learned potentials", "space_group": "P-31c", "cell": {"a": 6.306, "c": 8.851}, "sites": [["Ta", "2c", "1/3", "2/3", 0.25], ["Ni", "2b", 0, 0, 0], ["P", "4f", "1/3", "2/3", 0.5412], ["P", "12i", 0.0489, 0.3199, 0.6529]]}}, "notes_on_the_results": {"notes": ["The values with spin–orbit coupling rest on a further run, with no atom moved. All the others leave it out. The coupling's change in the states at the Fermi level is only rough, above all near a band's edge, since its tetrahedra aren't corrected for the bands' curvature.", "Through its 8 P, Ta shares corners with 6 Ni. Through its 6 P, Ni shares corners with 6 Ta.", "The relaxed crystal is itself among the listed phases, one built by analogy with a form of WNiP₈."]}, "run_times": {"relaxation_and_ground_state": ["The learned potential PET-OMat, first guess at the structure, which DFT may not use (20 atoms): 10 s on 4 vCPUs (AMD EPYC).", "r²SCAN single point, 2 runs (20 atoms): 11 s (144 k-points, light settings) and 14 s (48 k-points, spin-polarised) on 4 vCPUs (AMD EPYC).", "r²SCAN single point, 7 runs: from 8 s (20 atoms, 144 k-points, spin-polarised, light settings) to 64 s (40 atoms, 72 k-points, spin-polarised, light settings) on 16 vCPUs (AMD EPYC), summing to 3.8 min.", "r²SCAN relaxation (20 atoms, 180 k-points, 5 steps): 13 s on 16 vCPUs (AMD EPYC).", "r²SCAN single point with band energies (20 atoms, 245 k-points, bands at 88 k-points): 13 s on 16 vCPUs (AMD EPYC).", "r²SCAN single point with density of states (20 atoms, 81 k-points, 648-point k-mesh for the density of states): 10 s on 16 vCPUs (AMD EPYC).", "r²SCAN+SOC single point with density of states (20 atoms, 81 k-points, 648-point k-mesh for the density of states): 33 s on 16 vCPUs (AMD EPYC).", "Together these used 81 vCPU-minutes."]}}